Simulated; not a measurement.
{"formula": "Ba2CaOsN4", "space_group": "Pmmn", "property": "orbital make-up of the electronic states", "method": {"name": "r²SCAN, with Löwdin's projections of the states", "program": "our DFT code", "known_error": "In our tests on 61 crystals, our DFT code and VASP agreed within 0.05 eV on a centre and 1 point on a share nine times in ten, but another choice of orbitals often changes a share by 10 to 60% of itself, and typically moves a centre by 0.1 eV, or by 0.3 for an early metal's d and 0.7 for a metal's p."}, "notes": ["Our DFT code projects the states on free atoms' orbitals, made orthogonal by Löwdin's method, and our own script averages over energy, so counts and shares are approximate.", "A shell's centre is the mean energy of the middle 80% of its filled states, over all its element's atoms, and its marks are the means around their 10% and 90% points. Its count includes its share of the bonds, so a formally empty shell has one too.", "What a shell has below the lowest energy that is counted, as in the 2s bands of N, O and F, is left out, so its count can be short.", "Energies are from the valence-band top, and states are counted down to −12 eV, or −17 for Ba 5p. A shell may have gaps between its marks, so its centre is a mean and needn't be a level. Weight in a distant band can pull a mark far out, and the centre too.", "The shares of the highest filled and the lowest empty state are means over any states that are degenerate with them. Those within 0.3 eV can differ, since a flatter band nearby can outweigh that state.", "The rest of the states lies in shells that aren't named, such as most elements' outer s, or in no orbital, as between the atoms. Most metals' empty p shells aren't projected on, so their neighbours' counts and shares take in part of that weight.", "The empty d shells of Ba and Ca are projected on for the shares, and not for the counts.", "The d shells of Ba and Ca are wide enough to take in part of the neighbours' states, so their weight in the filled states can be too high.", "These states are calculated without spin–orbit coupling, which would split Ba 5p and Os 5d."], "caution": "The crystal's structure or ground state is in some doubt; see the notes after the results.", "structure": {"origin_choice": 2, "cell": {"a": 6.028, "b": 7.776, "c": 6.492}, "sites": [["Ba", "4e", 0.25, 0.0117, 0.2234], ["Ca", "2a", 0.25, 0.25, 0.7676], ["Os", "2b", 0.25, 0.75, 0.7853], ["N", "4e", 0.25, 0.5501, 0.6501], ["N", "4f", 0.5297, 0.25, 0.9976]], "relaxed_in": "r²SCAN", "starting_structure": "a calculated one from the Alexandria database"}, "values": {"filled_shells": {"Ba 5p": {"electrons_per_atom": 5.9, "centre_eV": -13.3, "lower_mark_eV": -14.5, "upper_mark_eV": -12.4}, "Os 5d": {"electrons_per_atom": 5.3, "centre_eV": -5.59, "lower_mark_eV": -6.5, "upper_mark_eV": -1.6}, "N 2p": {"electrons_per_atom": 4.3, "centre_eV": -3.75, "lower_mark_eV": -6.2, "upper_mark_eV": -1.7}}, "shares_within_0.3_eV_of_the_valence_band_top_percent": {"N 2p": 36, "Os 5d": 34, "Ba 5d": 18, "Ca 3d": 3, "the rest": 9}, "shares_within_0.3_eV_of_the_conduction_band_bottom_percent": {"Os 5d": 39, "N 2p": 36, "Ba 5d": 11, "Ca 3d": 8, "the rest": 6}, "shares_of_the_highest_filled_state_percent": {"N 2p": 39, "Os 5d": 35, "Ba 5d": 19, "Ca 3d": 2, "the rest": 6}, "shares_of_the_lowest_empty_state_percent": {"N 2p": 37, "Os 5d": 36, "Ca 3d": 17, "Ba 5d": 6, "the rest": 5}}, "ground_state": {"method": "r²SCAN", "program": "our DFT code", "energy_above_hull_meV_per_atom": 49, "magnetic_order": "none"}, "notes_on_the_results": {"notes": ["The highest energy at which Ba 5p holds most of the states is −12.56 eV, and the next band begins 5.90 eV above that.", "The remaining notes are on the crystal's structure and ground state.", "In r²SCAN, a gap as narrow as this crystal's is often half the real one, or less."]}, "run_times": {"this_property": ["Our DFT code, r²SCAN single point with density of states, 2 runs (16 atoms, 100 k-points, 567-point k-mesh for the density of states): 14 to 32 s each on 16 vCPUs.", "Of these, the runs added for the analysis of the shells (methods run: r²SCAN) used 3.7 vCPU-minutes.", "Of these, the runs added for the analysis of the band edges (methods run: r²SCAN) used 8.5 vCPU-minutes.", "A calculation may also rest on runs that weren't added for it."]}}